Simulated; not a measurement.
{"formula": "ZnBeTe2", "space_group": "R3m", "property": "infrared spectrum", "method": {"name": "r²SCAN+rVV10, from the harmonic vibrations at Γ and the Born charges, with the response to a field in r²SCAN", "program": "dft", "known_error": "In our tests of r²SCAN on 200 measured infrared and Raman lines of 41 crystals, half of the frequencies were within 1.6% and nine in ten within 7%, soft ones worst, but no intensity was compared with a measurement."}, "notes": ["By symmetry, the optical modes are 3A1 + 3E, seen in both Raman and infrared spectra.", "Only a few kinds of bond are examined in naming a mode's motion, so it may also stretch others.", "The lines are at their harmonic, transverse frequencies. Stability away from Γ wasn't calculated. Intensities are areas, averaged over directions and for a mole of the formula as it's written. A relative one has the largest as 100. Brackets give the direction of the field that is absorbed. Only the main shares of the kinetic energy are given.", "The values leave out spin–orbit coupling.", "The remaining notes are on the crystal's structure and ground state.", "The gap in r²SCAN+rVV10 is typically 20 to 30% too narrow, by our tests.", "With spin–orbit coupling a gap in r²SCAN+rVV10 is usually too narrow, so it needn't be nearer the real one than the gap without."], "structure": {"cell": {"a": 4.146, "c": 20.369}, "sites": [["Zn", "3a", 0, 0, 0], ["Be", "3a", 0, 0, 0.4988], ["Te", "3a", 0, 0, 0.1286], ["Te", "3a", 0, 0, 0.6184]], "relaxed_in": "r²SCAN+rVV10", "starting_structure": "a calculated one from the Alexandria database"}, "values": {"infrared_active_lines": 6, "strongest_line_cm-1": 397, "its_intensity_km_per_mol": 618, "total_intensity_km_per_mol": 1115, "highest_polar_longitudinal_frequency_cm-1": 483, "lines": [{"frequency_cm-1": 55, "symmetry": "E (⊥ c)", "relative_intensity": 0, "raman_active": true, "kinetic_energy": "Te 80%, Zn 17%"}, {"frequency_cm-1": 152, "symmetry": "A1 (∥ c)", "relative_intensity": 0, "raman_active": true, "kinetic_energy": "Te 96%"}, {"frequency_cm-1": 194, "symmetry": "A1 (∥ c)", "relative_intensity": 13, "raman_active": true, "kinetic_energy": "Zn 76%, Te 24%", "motion": "stretches Zn–Te"}, {"frequency_cm-1": 196, "symmetry": "E (⊥ c)", "relative_intensity": 21, "raman_active": true, "kinetic_energy": "Zn 63%, Te 37%", "motion": "stretches Zn–Te"}, {"frequency_cm-1": 397, "symmetry": "E (⊥ c)", "relative_intensity": 100, "raman_active": true, "kinetic_energy": "Be 94%", "motion": "stretches Be–Te"}, {"frequency_cm-1": 463, "symmetry": "A1 (∥ c)", "relative_intensity": 45, "raman_active": true, "kinetic_energy": "Be 97%", "motion": "stretches Be–Te"}]}, "ground_state": {"method": "r²SCAN+rVV10", "program": "dft", "energy_above_hull_meV_per_atom": 28, "magnetic_order": "none"}, "notes_on_the_results": {"notes": ["The Born charges, as means over directions and each element's atoms, are 1.89 for Zn, 1.59 for Be and −1.74 for Te."]}, "run_times": {"this_property": ["r²SCAN+rVV10 finite-difference Γ-point phonons with their ground state (4 atoms, 196 k-points): 24 s on 16 vCPUs (Intel Xeon).", "r²SCAN DFPT permittivity and Born charges with their ground state (4 atoms, 196 k-points, further k-points of its own for the field's response): 33 s on 4 vCPUs (Intel Xeon).", "Together these used 8.6 vCPU-minutes."]}}